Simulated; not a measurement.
{"formula": "YSbO4", "space_group": "I4_1/a", "property": "Mössbauer parameters", "of": {"nucleus": "121Sb"}, "method": {"name": "r²SCAN", "program": "dft", "known_error": "In our tests its isomer shifts missed 16 measured ones by 0.5 mm/s on average, and its quadrupole couplings missed 83 measured ones of various elements, three of them Sb's, by 10% in the median."}, "notes": ["The parameters are for atoms at rest. Velocities are for the γ ray of 37.13 keV. The coupling is eQVzz, for the ground level's tabulated quadrupole moment Q of −543 mb (Stone, IAEA, INDC(NDS)-0833, 2021).", "The isomer shift is against InSb, from the density at the nucleus by a straight line that is fitted to the measured shifts of 16 sites. In our tests that line put InSb itself at +0.47 mm/s, and not at zero. How well it ranks similar crystals hasn't been tested.", "Spin–orbit coupling is left out, which can move the gradients at and beside Sb. In our tests it moved some heavy elements' by next to nothing, and Bi's in Bi₂Se₃ by over half.", "The remaining notes are on the crystal's structure and ground state.", "The gap in r²SCAN is typically 20 to 30% too narrow, by our tests."], "caution": "The crystal's structure or ground state is in some doubt; see the notes after the results.", "values": {"sites": {"Sb": {"isomer_shift_mm_per_s": 6.6, "quadrupole_coupling_mm_per_s": -3.93, "Vzz_1e21_V_per_m2": 8.97, "asymmetry": 0, "Vzz_axis": "along c"}}}, "structure": {"origin_choice": 2, "cell": {"a": 5.212, "c": 11.11}, "sites": [["Y", "4a", 0, 0.25, 0.125], ["Sb", "4b", 0, 0.25, 0.625], ["O", "16f", 0.1805, 0.0034, 0.2864]], "relaxed_in": "r²SCAN", "starting_structure": "a calculated one from the Alexandria database"}, "ground_state": {"method": "r²SCAN", "program": "dft", "energy_above_hull_meV_per_atom": 55, "magnetic_order": "none"}, "notes_on_the_results": {"notes": ["By Löwdin's projections, Sb's valence shell holds 1.01 s and 1.76 p electrons, of which the p orbital along the axis of Vzz holds 0.58 electrons, and the two across it 0.59 each on average. These counts move charge from anions to cations, so they compare only between sites with like neighbours, and to about 0.03 electron. In our tests an imbalance of under 0.2 electron followed the gradient poorly. In a few test crystals an s electron was worth about −19 mm/s of shift, and a p electron +1.", "The remaining notes are on the crystal's structure and ground state.", "The crystal lies 55 meV per atom above another structure of this formula, one from the Materials Project in space group P-1."]}, "run_times": {"this_property": ["r²SCAN single point with electric field gradients (12 atoms, 245 k-points): 9 s on 4 vCPUs (Intel Xeon).", "r²SCAN single point (12 atoms, 245 k-points): 14 s on 4 vCPUs (Intel Xeon).", "Together these used 92 vCPU-seconds."]}}